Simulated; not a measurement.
{"formula": "Rb3ThPu2S6", "space_group": "C2/m", "property": "Bader charges", "method": {"name": "r²SCAN+rVV10, with Bader's analysis of the density", "program": "our DFT code", "known_error": "In our tests on over 100 crystals, our DFT code's and VASP's mean charges of an element differed by 0.01 e in the median, and by about 0.3 e at most, in perchlorates, where our DFT code's match a calculation with all the electrons."}, "notes": ["A Bader charge is not an oxidation state: in a salt it's usually smaller, and in an alloy it also counts how the atoms share the space.", "Our own script averages the atoms' charges, and gives any maximum of the density on a bond between two like atoms of a non-metal or metalloid to those atoms.", "Electrons between the atoms, as in an electride, count as an atom's unless the density has a maximum there.", "The values leave out spin–orbit coupling.", "The remaining notes are on the crystal's structure and ground state.", "A partly filled 5f shell has several states in r²SCAN, and a calculation can end in one that is up to 0.1 eV per atom above the lowest, with another gap and another ranking of the magnetic orders. In our tests, r²SCAN's volumes for metals with moments on plutonium ran from 6% too small to 10% too large.", "The ground state's moments on plutonium are the spins alone, without the orbital moments that spin–orbit coupling brings. The real moments on plutonium, and their order, may be quite different, and in many such metals they vanish.", "r²SCAN+rVV10 can give a metal moments that are too large, or that the real one lacks, and can choose the wrong order."], "caution": "The crystal's structure or ground state is in some doubt; see the notes after the results.", "structure": {"cell": {"a": 7.231, "b": 12.592, "c": 7.973, "beta": 107.72}, "sites": [["Rb", "2a", 0, 0, 0], ["Rb", "4g", 0, 0.3309, 0], ["Th", "2d", 0, 0.5, 0.5], ["Pu", "4h", 0, 0.1666, 0.5], ["S", "4i", 0.2368, 0, 0.6981], ["S", "8j", 0.2295, 0.3363, 0.6977]], "relaxed_in": "r²SCAN+rVV10", "starting_structure": "a calculated one from the Alexandria database"}, "values": {"mean_charges_e": {"Rb": 0.79, "Th": 2.32, "Pu": 1.69, "S": -1.35}, "mean_basin_volumes_Å3": {"Rb": 27.9, "Th": 21.4, "Pu": 21.9, "S": 32.8}}, "ground_state": {"method": "r²SCAN+rVV10", "program": "our DFT code", "energy_above_hull_meV_per_atom": 13, "magnetic_order": "ferromagnetic", "kind_of_order_is_decided_in_this_method": false}, "repeats": [{"of": "Bader's analysis", "report": ["The program critic2 divided VASP's r²SCAN+rVV10 density of our DFT code's structure among the atoms by Bader's method.", "Bader charges, in e, as each element's mean: Rb +0.79, Th +2.30, Pu +1.69 and S −1.34."]}], "notes_on_the_results": {"notes": ["The remaining notes are on the crystal's structure and ground state.", "The magnetic order is undecided, since the lowest states are too close to rank with confidence.", "The ground state's Fermi level lies about 0.1 eV above a gap of about 0.3 eV, with 1 electron between them for every 12 atoms. DFT can miss strong correlation in the 5f bands of plutonium, so the real states at the Fermi level may be quite different."]}, "run_times": {"this_property": ["Our DFT code, r²SCAN+rVV10 single point with Bader charges (12 atoms, 294 k-points, spin-polarised): 2.9 min on 16 vCPUs (Intel Xeon)."]}}